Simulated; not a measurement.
{"step": "a step that breaks La3–O81, La26–O47, La27–O41, La30–O40, La32–H211, Hf92–O194, Hf128–H211 and O135–H212 and forms La4–H211, La13–O41, La14–O47, La18–O37, La30–H212, La32–H212, O40–H211, Hf107–O135 and Hf128–H212, which the search gave in place of H in the O vacancy + H on a nearby anion → the vacancy + H₂, in a cell of charge +2", "site": "a vacancy of O", "place": "0.5 Å into the amorphous La₂O₃ from interface 1, amorphous La₂O₃ under amorphous HfO₂", "stack": "amorphous La₂O₃ on amorphous HfO₂", "model": "The clean cell has 210 atoms and is 11.0 × 11.0 Å in the plane. It repeats 13 Å of amorphous La₂O₃ and 12 Å of amorphous HfO₂, with no vacuum. The periodic stack has 13 Å of amorphous La₂O₃ and 12 Å of amorphous HfO₂, with two abrupt interfaces and no hydrogen. Both glasses were melted and quenched together, with walls to keep their cations from mixing, on the learned potential NEP89, and then annealed on the learned potential PET-MAD, while a restraint kept the layers from polarising along the normal. This one was chosen from 8 that r²SCAN relaxed, by their energies, gaps, built-in fields and odd coordinations. r²SCAN aged it by keeping whichever of 280 local disturbances lowered it, and relaxed its atoms and its period at a fixed area. It is one model of many possible local structures.", "method": "Plane-wave PAW DFT in our DFT code, with waves that fade out about a cutoff of 510 eV and end at 561, the one k-point (¼, ¼, ¼) and 0.01 eV of Gaussian smearing. A model of springs sketched routes for this step, with its possible partners and the sides from which they meet. PET-MAD and another learned potential followed those, and proposed 4 routes. The meta-GGA r²SCAN took a single point at each one's top, and relaxed the ends of each, with all atoms free in a fixed lattice. It ran a climbing-image nudged elastic band of five inner images on 2 of them, and the one with about the lowest top is given, with a preference for the named bonds and for low ends. The screened hybrid HSE06 then relaxed that route's ends and band again. The values in the double range-separated hybrid HISS are single points on HSE06's structures. A charge's periodic images are removed by this study's own solution of Komsa and Pasquarello's model for layered dielectrics. A band edge is the bulk's in the same functional, lined up by the potential in its layer. Every functional's start, top and end were solved with a search for lower electronic states. This is one step at one site of one model, and another mechanism can be lower. The energies have no vibrations, tunnelling or temperature.", "known_errors": "Against 10 measured activation energies of H₂'s reaction with dangling bonds and of the H's loss, with zero-point terms, HSE06 was 0.35 eV off on average (16% of their size). That missed our marks, but beat predicting no change between like cases. The others' mean misses were: HISS 0.36 eV (17%), r²SCAN 0.39 eV (18%). At the Si and Ge of a channel, its barriers counted from H₂ in the gas were on average 0.33 eV too low (21%), and its energies to free an H atom 0.48 eV too high (18%). Some of the measured barriers count from H₂ dissolved in the oxide, which could move that first error by 0.1 eV (6%) either way. Those are all in Si, SiGe, SiC or SiO₂, and no other material's, passivant's or step's energy was checked. In 162 cases drawn at random, a wider search from another seed found a top over 0.1 eV lower in r²SCAN for 11, by up to 1.05 eV (65% of its barrier). In 124 cases, VASP's r²SCAN barrier on the same structures differed by 0.01 eV on average (0.9%).", "notes": ["The path was begun for the named step, so a more direct one between these ends can be much lower.", "In HSE06 and r²SCAN the step between the relaxed ends differs from its name, as O40–H211 also forms and H211–H212 is parted at both ends.", "In HSE06 and r²SCAN an atom over 5 Å away moves by over 0.4 Å between the ends, so the energies may include a change in the stack itself.", "In r²SCAN another route's start, with the reactants placed otherwise, lies 0.18 eV under this one's, so the barrier from there is that much higher.", "The two paths differ in whether Hf92–O194, La28–O64, La2–O40 and La26–H212 change, so some of the functionals' spread may come from that."], "conventions": "The reaction energy is the end's less the start's. Each is this route's own local minimum, with the reactants or the products side by side, and their lowest form can lie well under it. Atoms keep their numbers in the clean stack, but for added ones and the site's own H, which follow those, and z runs across the layers. Each near atom is given in one periodic image, so a bond may cross the cell's edge. An IAO charge is an atom's charge in our DFT code's intrinsic atomic orbitals. This thin cell's gap is wider than the bulk's, so it can hold a carrier on atoms that it would leave in a thick layer.", "bonds_in_HSE06": {"broken": ["La3–O81", "La26–O47", "La27–O41", "La30–O40", "La32–H211", "Hf92–O194", "Hf128–H211", "O135–H212"], "formed": ["La4–H211", "La13–O41", "La14–O47", "La18–O37", "La30–H212", "La32–H212", "O40–H211", "Hf107–O135", "Hf128–H212"]}, "barrier_eV": {"HSE06": 1.02, "HISS": 1.13, "r²SCAN": 0.87}, "reverse_barrier_eV": {"HSE06": 1.1, "HISS": 1.17, "r²SCAN": 1.01}, "reaction_energy_eV": {"HSE06": -0.08, "HISS": -0.05, "r²SCAN": -0.14}, "agreement_of_the_functionals": {"spread_of_the_barrier": "0.26 eV, or 25% of HSE06's barrier", "all_give_the_reaction_energy_one_sign": true}, "paths": {"HSE06": {"distance_along_it_angstrom": [0.0, 1.41, 2.87, 4.28, 5.31, 6.78, 8.18], "uncorrected_energy_eV": [0.0, 0.47, 1.0, 0.73, 0.1, -0.02, -0.09], "lengths_angstrom": {"La3–O81": [3.02, 2.85, 2.92, 2.96, 3.05, 3.27, 3.4], "La4–H211": [4.4, 4.5, 4.21, 3.45, 2.99, 2.45, 2.46], "La13–O41": [3.99, 3.99, 4.0, 4.02, 3.97, 3.76, 2.71], "La14–O47": [4.06, 3.97, 4.0, 4.05, 3.95, 3.08, 2.81], "La18–O37": [3.44, 3.42, 3.43, 3.48, 3.45, 3.27, 3.04], "La26–O47": [2.53, 2.41, 2.47, 2.56, 2.77, 3.69, 3.91], "La26–H211": [3.04, 3.21, 2.72, 2.4, 2.41, 2.6, 2.63], "La27–O41": [2.63, 2.65, 2.65, 2.65, 2.69, 2.82, 3.75], "La30–O40": [2.44, 2.46, 2.45, 2.48, 2.69, 2.78, 2.82], "La30–H211": [2.4, 2.43, 2.6, 2.35, 2.35, 2.47, 2.52], "La30–H212": [4.74, 4.04, 3.39, 2.68, 2.5, 2.48, 2.49], "La32–H211": [2.39, 2.47, 2.54, 2.96, 3.24, 3.21, 3.21], "La32–H212": [5.37, 4.32, 3.11, 2.42, 2.43, 2.46, 2.47], "O40–H211": [2.73, 2.74, 2.49, 1.4, 0.97, 0.98, 0.98], "Hf92–O194": [2.41, 2.43, 2.53, 2.59, 2.52, 2.57, 3.04], "Hf107–O135": [3.17, 2.51, 2.24, 2.2, 2.18, 2.19, 2.23], "Hf128–H211": [2.07, 2.09, 2.5, 3.06, 3.51, 4.31, 4.44], "Hf128–H212": [2.71, 2.5, 2.22, 2.46, 2.15, 2.1, 2.12], "O135–H212": [0.97, 0.96, 1.4, 2.44, 2.57, 2.56, 2.56], "H211–H212": [3.17, 2.14, 0.88, 0.88, 1.58, 2.28, 2.38]}}, "r²SCAN": {"distance_along_it_angstrom": [0.0, 1.48, 2.86, 4.16, 5.29, 6.8, 8.16], "uncorrected_energy_eV": [0.0, 0.47, 0.86, 0.64, 0.11, -0.03, -0.14], "lengths_angstrom": {"La2–O40": [3.44, 3.42, 3.43, 3.6, 3.42, 3.21, 3.1], "La3–O81": [2.98, 2.84, 2.9, 2.95, 3.02, 3.23, 3.38], "La4–H211": [4.41, 4.51, 4.26, 3.54, 3.05, 2.46, 2.48], "La13–O41": [3.93, 3.9, 3.93, 3.94, 3.9, 3.7, 2.69], "La14–O47": [4.05, 3.92, 3.95, 4.0, 3.91, 3.0, 2.74], "La18–O37": [3.41, 3.36, 3.37, 3.42, 3.4, 3.21, 2.97], "La26–O47": [2.52, 2.42, 2.47, 2.55, 2.77, 3.72, 3.95], "La26–H211": [2.94, 3.15, 2.71, 2.41, 2.4, 2.58, 2.61], "La26–H212": [3.12, 2.59, 2.5, 2.73, 2.96, 2.82, 2.78], "La27–O41": [2.65, 2.7, 2.68, 2.69, 2.72, 2.84, 3.74], "La28–O64": [3.09, 3.34, 3.32, 3.37, 3.49, 3.68, 3.75], "La30–O40": [2.44, 2.46, 2.45, 2.48, 2.67, 2.77, 2.8], "La30–H211": [2.42, 2.44, 2.6, 2.38, 2.35, 2.49, 2.56], "La30–H212": [4.78, 4.06, 3.4, 2.76, 2.52, 2.5, 2.52], "La32–H211": [2.41, 2.49, 2.56, 2.86, 3.27, 3.23, 3.23], "La32–H212": [5.38, 4.27, 3.13, 2.43, 2.47, 2.48, 2.51], "O40–H211": [2.71, 2.73, 2.5, 1.59, 0.98, 0.99, 0.98], "Hf107–O135": [3.16, 2.48, 2.24, 2.19, 2.18, 2.19, 2.18], "Hf128–H211": [2.07, 2.1, 2.48, 3.01, 3.49, 4.33, 4.48], "Hf128–H212": [2.71, 2.47, 2.21, 2.45, 2.15, 2.1, 2.12], "O135–H212": [0.98, 0.96, 1.39, 2.38, 2.56, 2.54, 2.55], "H211–H212": [3.16, 2.08, 0.88, 0.81, 1.53, 2.29, 2.41]}}}, "hydrogen's_vibrations_in_r²SCAN": {"moving_atoms_with_all_others_held": ["H211", "H212"], "harmonic_modes_per_cm": {"start": [724, 832, 883, 1048, 1253, 3384], "top": ["274i", 477, 722, 1178, 1603, 2373], "end": [830, 901, 933, 1065, 1168, 3206]}, "zero_point_energy_to_add_eV": {"barrier": {"H": -0.11, "D": -0.078}, "reverse_barrier": {"H": -0.108, "D": -0.077}, "reaction_energy": {"H": -0.001, "D": -0.001}}}, "rates": {"about": "Estimates as (kT/h) exp(−barrier/kT), with any zero-point term above, and with no entropy or tunnelling. They are for atoms that already lie as at that end, so the supply of a reactant isn't in them. A barrier under 0.15 eV has none, nor has a path with no top between its ends, or an end that is held or that lies over a dip. The isotope ratio is from the harmonic partition functions of the modes above. An error of 0.1 eV is a factor of 18 at 125 °C, and of 6 at 400 °C.", "forward at 125 °C": {"log10_per_second": {"HSE06": 1.4, "HISS": 0.0, "r²SCAN": 3.3}, "spread_in_decades": 3.3, "rate_over_that_with_D_for_every_moving_H": 2.6}, "forward at 400 °C": {"log10_per_second": {"HSE06": 6.3, "HISS": 5.5, "r²SCAN": 7.5}, "spread_in_decades": 2.0, "rate_over_that_with_D_for_every_moving_H": 1.9}, "reverse at 125 °C": {"log10_per_second": {"HSE06": 0.4, "HISS": -0.5, "r²SCAN": 1.5}, "spread_in_decades": 2.0, "rate_over_that_with_D_for_every_moving_H": 2.5}, "reverse at 400 °C": {"log10_per_second": {"HSE06": 5.7, "HISS": 5.2, "r²SCAN": 6.4}, "spread_in_decades": 1.2, "rate_over_that_with_D_for_every_moving_H": 1.9}}, "electrons_in_HSE06": {"gap of amorphous La₂O₃, eV": 4.72, "start": {"iao_charges": {"H211": -0.28, "H212": 0.38, "Hf128": 1.49, "La30": 1.02, "La32": 1.05, "La26": 1.16, "O135": -0.8}}, "top": {"iao_charges": {"H211": -0.14, "H212": 0.17, "Hf128": 1.48, "La30": 1.03, "La32": 1.06, "La26": 1.11, "O135": -0.82}, "localised orbitals over the valence edge of amorphous La₂O₃": [{"eV": 4.56, "spin": "both", "filling": 0.0, "largest_shares": {"La32": 0.2, "H211": 0.14, "La30": 0.13, "H212": 0.06}}]}, "end": {"iao_charges": {"H211": 0.35, "H212": -0.3, "Hf128": 1.49, "La30": 1.01, "La32": 1.04, "La26": 1.07, "O135": -0.79}, "localised orbitals over the valence edge of amorphous La₂O₃": [{"eV": 4.71, "spin": "both", "filling": 0.0, "largest_shares": {"H212": 0.14, "Hf128": 0.08, "La29": 0.08, "La30": 0.08}}]}}, "ends_in_HSE06": {"start": [{"atom": "H211", "bonds_angstrom": {"Hf128": 2.069, "La32": 2.387, "La30": 2.404}, "bond_angles_degrees": [91.6, 119.6, 121.3]}, {"atom": "H212", "bonds_angstrom": {"O135": 0.974}}, {"atom": "Hf128", "bonds_angstrom": {"O147": 1.977, "O137": 2.008, "O158": 2.042, "H211": 2.069, "O210": 2.151, "O135": 2.22, "O140": 2.734}}, {"atom": "La30", "bonds_angstrom": {"O39": 2.242, "O43": 2.353, "H211": 2.404, "O40": 2.441, "O58": 2.525, "O166": 2.565, "O158": 2.846}}, {"atom": "La32", "bonds_angstrom": {"O87": 2.308, "O166": 2.353, "O156": 2.363, "H211": 2.387, "O149": 2.459, "O151": 2.864, "O206": 2.883}}, {"atom": "La26", "bonds_angstrom": {"O40": 2.385, "O81": 2.403, "O62": 2.457, "O47": 2.53, "O75": 2.576, "O190": 2.751, "O135": 2.769, "O64": 2.896}}, {"atom": "O135", "bonds_angstrom": {"H212": 0.974, "Hf128": 2.22, "Hf92": 2.405, "La26": 2.769}, "bond_angles_degrees": [80.3, 92.8, 101.5, 110.0, 120.1, 140.9]}], "end": [{"atom": "H211", "bonds_angstrom": {"O40": 0.983, "La4": 2.463, "La30": 2.518}, "bond_angles_degrees": [94.2, 97.2, 106.6]}, {"atom": "H212", "bonds_angstrom": {"Hf128": 2.118, "La32": 2.466, "La30": 2.495}, "bond_angles_degrees": [86.1, 116.2, 119.1]}, {"atom": "Hf128", "bonds_angstrom": {"O147": 1.968, "O137": 2.02, "O158": 2.059, "H212": 2.118, "O210": 2.156, "O135": 2.217, "O140": 2.729}}, {"atom": "La30", "bonds_angstrom": {"O39": 2.209, "O43": 2.318, "O58": 2.362, "O166": 2.489, "H212": 2.495, "H211": 2.518, "O158": 2.898}}, {"atom": "La32", "bonds_angstrom": {"O87": 2.305, "O156": 2.357, "O149": 2.447, "O166": 2.455, "H212": 2.466, "O151": 2.673, "O206": 2.969, "O147": 3.086, "O81": 3.095}}, {"atom": "La26", "bonds_angstrom": {"O62": 2.362, "O81": 2.369, "O64": 2.466, "O135": 2.505, "O190": 2.543, "O75": 2.55, "O40": 2.568}}, {"atom": "O135", "bonds_angstrom": {"Hf92": 2.187, "Hf128": 2.217, "Hf107": 2.233, "La26": 2.505}, "bond_angles_degrees": [94.1, 97.5, 100.3, 101.2, 119.1, 138.1]}]}, "near_atoms_in_HSE06_angstrom": {"start": {"H212": [1.02, -2.05, -0.04], "H211": [-1.18, 0.22, -0.23], "O135": [0.87, -1.18, 0.37], "Hf128": [-1.12, -1.13, 1.34], "O147": [-0.52, 0.55, 2.18], "La26": [1.44, 0.53, -1.73], "Hf107": [1.43, 1.24, 2.33], "O40": [-0.54, -0.18, -2.85], "O190": [2.18, 1.84, 0.57], "O158": [-2.87, -1.62, 0.41], "La32": [-1.84, 2.49, 0.12], "La30": [-2.81, -0.06, -1.97], "O151": [0.37, 3.07, 1.84], "O81": [0.89, 2.86, -1.6], "Hf92": [3.2, -1.49, 0.9], "O62": [3.45, -0.26, -0.55], "O137": [-0.57, -3.01, 1.77], "O166": [-2.07, 2.38, -2.22], "O179": [2.45, -0.59, 2.75], "O140": [0.16, -1.38, 3.74], "O200": [2.78, -2.92, -0.41], "O67": [-0.94, -3.86, -1.1], "O206": [-3.5, 0.91, 1.86], "O210": [-2.23, -1.5, 3.14], "O75": [2.6, -1.23, -3.22], "O39": [-2.77, -2.17, -2.73], "O156": [-0.59, 4.45, -0.28], "O47": [1.56, 1.61, -4.02], "La4": [-0.96, 1.91, -4.29], "O58": [-4.85, 0.0, -0.48], "O64": [4.0, 1.83, -2.13], "O149": [-2.54, 3.66, 2.16], "O194": [4.69, 0.16, 1.85], "O87": [-3.97, 3.27, -0.29], "O43": [-4.43, 0.89, -3.4], "La3": [-0.76, 5.16, -2.65], "O37": [-0.4, 4.17, -4.64], "La18": [0.91, -4.09, -6.24], "La13": [-2.07, 4.99, -6.13], "La14": [1.68, 3.25, -7.73], "O41": [-3.32, 4.26, -9.85], "La27": [-3.77, 3.41, -12.29]}, "top, those over 0.1 Å from the start": {"H212": [0.0, 0.0, 0.0], "H211": [-0.71, 0.31, -0.41], "O135": [0.99, -0.62, 0.77], "Hf128": [-1.06, -1.2, 1.54], "O147": [-0.79, 0.64, 2.22], "La26": [1.59, 0.62, -1.83], "Hf107": [1.34, 1.08, 2.19], "O158": [-2.7, -1.43, 0.38], "O151": [0.32, 2.98, 1.77], "O81": [0.94, 2.96, -1.65], "Hf92": [3.09, -1.48, 0.84], "O137": [-0.42, -3.07, 1.82], "O179": [2.54, -0.62, 2.84], "O140": [0.12, -1.32, 3.64], "O210": [-2.28, -1.67, 3.12], "O75": [2.68, -1.17, -3.27]}, "end, those over 0.1 Å from the start": {"H212": [-1.06, 0.21, -0.34], "H211": [-0.71, 1.01, -2.56], "O135": [1.05, -0.67, 0.81], "O147": [-0.68, 0.64, 2.26], "La26": [1.57, 0.45, -1.37], "Hf107": [1.41, 1.0, 2.25], "O40": [-0.39, 0.2, -3.01], "O190": [2.29, 1.86, 0.62], "La32": [-1.69, 2.56, 0.07], "La30": [-2.98, 0.15, -1.92], "O151": [0.35, 2.99, 1.74], "O81": [0.94, 2.72, -1.56], "Hf92": [2.98, -1.7, 0.92], "O62": [3.55, -0.4, -0.39], "O137": [-0.44, -2.95, 1.71], "O166": [-1.94, 2.36, -2.37], "O179": [2.67, -0.64, 2.86], "O140": [0.27, -1.3, 3.71], "O200": [2.68, -3.05, -0.46], "O67": [-0.96, -3.76, -1.15], "O206": [-3.4, 0.87, 1.81], "O75": [2.48, -1.14, -3.14], "O39": [-2.8, -1.93, -2.66], "O156": [-0.48, 4.53, -0.4], "O47": [1.54, 2.24, -4.84], "La4": [-0.99, 2.28, -4.65], "O64": [3.62, 1.59, -2.14], "O194": [4.92, 0.39, 1.98], "O87": [-3.83, 3.3, -0.35], "O43": [-4.58, 1.07, -3.33], "La3": [-0.83, 5.36, -2.77], "O37": [-0.61, 4.59, -4.88], "La18": [0.82, -4.07, -6.19], "La13": [-2.3, 5.1, -6.48], "La14": [1.7, 3.18, -7.49], "O41": [-3.29, 4.57, -8.95], "La27": [-3.69, 3.29, -12.45]}}, "other_routes_in_r²SCAN": ["Its top lies 0.32 eV over the given one's, and in it O40–H211 also forms and H211–H212 doesn't change as named."], "run_times": ["r²SCAN relaxation in our DFT code (210 atoms): 86 s on 16 vCPUs (AMD EPYC).", "r²SCAN single point with a search for lower states in our DFT code, 4 runs (210 to 211 atoms): 358 to 959 s each on 16 vCPUs (AMD EPYC, Intel Xeon).", "sketches of the reaction's routes from a model of springs: 3 s on 2 vCPUs (AMD EPYC).", "searches for saddles and their ends with a learned potential, and not DFT (211 atoms): 17 s on one shared H100.", "r²SCAN single point in our DFT code, 4 runs (211 atoms): 72 to 144 s each on 16 vCPUs (AMD EPYC, Intel Xeon).", "r²SCAN relaxation of a reaction's end in our DFT code, 8 runs (211 atoms): 233 to 849 s each on 16 vCPUs (AMD EPYC 9755, Intel Xeon, Intel Xeon 6975P-C).", "search of the reaction's routes with the learned potential PET-MAD (211 atoms): 365 s on 16 vCPUs (Intel Xeon).", "r²SCAN elastic band in our DFT code, 2 runs (211 atoms): 1,952 to 2,328 s each on 16 vCPUs (AMD EPYC, Intel Xeon 6975P-C).", "HSE06 relaxation in our DFT code (210 atoms): 26 s on one H200.", "HSE06 single point with a search for lower states in our DFT code (210 atoms): 53 s on one H200.", "HSE06 relaxation of a reaction's end in our DFT code, 2 runs (211 atoms): 726 to 1,760 s each on 16 vCPUs (AMD EPYC, AMD EPYC 9755).", "HSE06 elastic band in our DFT code (211 atoms): 4,772 s on 32 vCPUs (AMD EPYC).", "HSE06 single point with a search for lower states in our DFT code, 3 runs (211 atoms): 2,663 to 4,122 s each on 32 vCPUs (Intel Xeon).", "HISS single point with a search for lower states in our DFT code, 3 runs (211 atoms): 1,109 to 1,694 s each on 32 vCPUs (AMD EPYC).", "HISS single point with a search for lower states in our DFT code (210 atoms): 81 s on one H200.", "r²SCAN displacements of hydrogen in our DFT code, 3 runs (211 atoms): 462 to 624 s each on 16 vCPUs (AMD EPYC, Intel Xeon)."]}